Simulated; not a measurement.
{"formula": "Rb2Sr2(CO3)3", "space_group": "I2_13", "property": "lattice thermal conductivity", "of": {"temperature_K": 600}, "method": {"name": "the phonons' Boltzmann equation with three-phonon, four-phonon and isotope scattering, and wave-like tunnelling between branches, on forces from r²SCAN", "program": "The DFT code, phono3py 4.13 and FourPhonon 1.3, with our own scripts for the force constants", "known_error": "In our tests near 300 K, some in PBEsol, crystals that were too anharmonic for this method or had imaginary modes came out at 0.3 to 4 times the measured value."}, "notes": ["The crystal is taken as perfectly ordered, and any mixing of its elements on one kind of site, as in a solid solution, would usually lower the conductivity, and greatly if their masses differ widely.", "An element's sites are numbered in the order in which the structure lists them.", "Wavevectors q are in the reciprocal axes of the conventional cell.", "The remaining notes are on the crystal's structure and ground state.", "The gap in r²SCAN is typically 20 to 30% too narrow, by our tests."], "caution": "Some of these results are doubtful; see the notes after them.", "structure": {"cell": {"a": 9.836}, "sites": [["Rb", "8a", 0.3106, 0.3106, 0.3106], ["Sr", "8a", 0.0404, 0.0404, 0.0404], ["C", "12b", 0.3413, 0, 0.25], ["O", "12b", 0.4732, 0, 0.25], ["O", "24c", 0.0193, 0.362, 0.2772]], "relaxed_in": "r²SCAN", "starting_structure": "a calculated one from the Materials Project"}, "values": {"conductivity_W_per_m_K": null}, "ground_state": {"method": "r²SCAN", "program": "dft", "energy_above_hull_meV_per_atom": 1, "magnetic_order": "none"}, "notes_on_the_results": {"notes": ["The conductivity isn't settled, since at 600 K the calculated widths of its phonons are on average 41.9% of their frequencies, counting none as over 100%, and we trust this perturbation theory only up to 8%. Without four-phonon scattering, whose calculated rates are unsure once they are so high, the mean width would be 8.3%. The fitted force constants give no imaginary phonon.", "The solution itself came to 0.66 W/(m K), as a mean over directions. That and the figures below may be far off, and count as no values. In our tests, crystals that were too anharmonic mostly came out at 0.4 to 0.9 times their measured conductivities, but CuI at 4 times. The force constants were fitted to the forces in 46 randomly displaced supercells, with Born charges found by perturbation theory with r²SCAN.", "The heat capacity is 2.36 MJ/(m³ K). In displacements as large as classical thermal motion's, the cubic forces are 20% of the harmonic ones. The strongest bonds set that figure, which says little of a loosely held atom. Over all the modes, most of which carry little heat, the phonons' widths are on average 41.9% of their frequencies, and would be 8.3% without four-phonon scattering. Four-phonon collisions make 57% of the scattering of those that carry the heat.", "Half of the heat is carried by phonons below 39 cm⁻¹, and nine tenths below 153, in a spectrum that reaches 1517 and whose widest gap runs from 272 to 698. Half is carried by free paths of over 1.4 nm, in modes that hold 0.35% of the heat capacity. Half is carried by phonons that are faster than 2.0 km/s, and half by those that live longer than 0.55 ps. These medians follow whichever modes still carry the heat, so more scattering can raise them.", "By frequency, in steps of 25 cm⁻¹ from zero, the shares of the heat are 12, 62, 9, 5, 1, 1, 1, 1, 2 and 2%, with 4% above 250. By branch, counted from the lowest at each wavevector, the first 6 carry 25, 32, 18, 1, 0 and 3%, and the other 90 together 21%.", "These are the 8 modes with the largest shares of the heat on this mesh of 125 wavevectors, each with its number of equivalent wavevectors, its frequency, speed and lifetime, and their joint share: branch 2 at q = (1/5, 1/5, 0), ×12, 27 cm⁻¹, 2.6 km/s, 1.5 ps, 24.5%; branch 3 at q = (1/5, 1/5, 0), ×12, 41 cm⁻¹, 3.5 km/s, 0.55 ps, 15.9%; branch 1 at q = (1/5, 1/5, 0), ×12, 19 cm⁻¹, 2.0 km/s, 1.3 ps, 11.9%; branch 1 at q = (2/5, 1/5, 1/5), ×24, 36 cm⁻¹, 1.9 km/s, 0.70 ps, 8.8%; branch 2 at q = (2/5, 1/5, 1/5), ×24, 40 cm⁻¹, 2.1 km/s, 0.22 ps, 3.4%; branch 6 at q = (2/5, 0, 0), ×6, 61 cm⁻¹, 3.4 km/s, 0.21 ps, 2.3%; branch 1 at q = (2/5, 2/5, 0), ×12, 37 cm⁻¹, 1.6 km/s, 0.40 ps, 1.7%; branch 2 at q = (2/5, 0, 0), ×6, 27 cm⁻¹, 1.9 km/s, 0.44 ps, 1.5%. The modes nearest Γ also stand for the longer waves that the mesh misses, so their shares, and those of the lowest frequencies, depend on the mesh. The four-phonon rates are sampled at random, so the lifetime and share of a mode that is scattered mostly that way can be far off.", "It would be 20% higher without four-phonon scattering, the same with one isotope of each element, and the same by relaxation times, which treat every collision as resisting the flow. Tunnelling between modes gives 90% of it, or 0.59 W/(m K), which is left out of the shares of the heat above. Our own correction for the longest sound waves, which phono3py's mesh samples poorly, gives 2% of the conductivity. In grains of 100 nm, whose walls scatter every phonon, it is 0.65 W/(m K), or 98% as much. That includes 0.59 W/(m K) of tunnelling, which was calculated again with the walls' scattering added to the modes' widths. Of the heat in those grains, tunnelling aside, half is carried below 40 cm⁻¹ and nine tenths below 160, and the lowest three branches carry 74%. Tunnelling isn't calculated again for the mean values without four-phonon scattering and with one isotope of each element, but is held at 0.59 W/(m K).", "By the fitted force constants, the lowest optical mode at Γ is 48 cm⁻¹, with 71% of its kinetic energy on Rb and 25% on O (18% on O2); and the lowest mode of the waves that double the cell, at H, is 37 cm⁻¹, with 69% of its kinetic energy on Rb and 23% on O (18% on O2). Under 40 cm⁻¹ the fit can be off by tens of cm⁻¹, and can hide a weak instability. A mode can be low because its atoms are heavy, so these shares needn't show which atom is held most loosely.", "At 600 K its phonons are strongly damped. Heat then also shifts their frequencies, which is left out, and can change the value by a third or more. The widths and the four-phonon share may be too high, and the conductivity too low, since the crystal has stiff bonds, with phonons up to 1517 cm⁻¹, and where such bonds swing, as in a molecular ion, this method can overstate four-phonon scattering.", "A separate calculation of its harmonic spectrum, by frozen waves, found no imaginary mode at its own wavevectors."]}, "run_times": {"this_property": ["Drawing of randomly displaced supercells: 3 s on 4 vCPUs (AMD EPYC).", "r²SCAN single point, 50 runs: from 8 s (96 atoms, 2 k-points) to 31 s (160 atoms, 4 k-points) on 16 vCPUs (AMD EPYC), summing to 15 min.", "r²SCAN DFPT permittivity and Born charges with their ground state (32 atoms, 3×3×3 k-mesh, further k-points of its own for the field's response): 26 s on 16 vCPUs (AMD EPYC).", "phono3py and FourPhonon, phonon Boltzmann transport with three-phonon scattering and randomly sampled four-phonon processes, after a fit of force constants to given forces (32 atoms, 125 three-phonon q-points): 1.8 min on 16 vCPUs (Intel Xeon).", "Together these used 4.7 vCPU-hours."]}}